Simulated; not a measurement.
{"title": "K dissolved in NiAl", "series": ["Guests in NiAl, on the Al site", "Guests in NiAl, on the Ni site", "K in intermetallic compounds, on a host atom's site"], "method": "Plane-wave PAW DFT in our DFT code, in a neutral periodic cell of the ideal crystal, of fixed size, at 0 K, with no zero-point energy or spin–orbit coupling. The learned potential PET-OMat-S 1.0 proposed starting structures, and gives none of the values. r²SCAN relaxed them with quicker settings: a 2×2×2 k-mesh, a smearing of 0.2 eV, coarser grids, larger cores for a host's late metals, and plane waves that fade out around 390 eV. r²SCAN's energies are single points at those structures, on a 6×6×6 mesh (interpolated from a coarser one) with that cutoff at 510 eV and a search for lower electronic and magnetic states, and are extrapolated from a smearing of 0.1 eV to none. PBEsol, RPBE and optB86b-vdW gave single points on the coarse mesh, with spin only where r²SCAN has moments and with those structures stretched to each one's own lattice, and take r²SCAN's correction for the mesh.", "definitions": "A solution energy is that of putting one guest atom in the crystal, and is positive where that costs energy. The guest comes from body-centred cubic K. A removed host atom goes to a reservoir at either of two limits. Each is where the host meets that pure element (face-centred cubic Ni; face-centred cubic Al) or, if that comes first, where the other element's vacancies cost nothing. Each method has its own limits, which are named as in r²SCAN. These are outer bounds, which ignore antisites, the host's other compounds and any that the guest would form. A relaxation volume is by how much the defect would swell a free crystal, from the cell's pressure. The strain energy is roughly what that swelling would take off the solution energy, and hasn't been taken off. A route's highest saddle includes the making of any vacancy, and so is its activation energy in equilibrium, along its easiest direction. Routes and sites that aren't listed aren't compared, and may be lower.", "known_errors": "These solution energies haven't been checked against measurements. In compounds, activation energies were on average 51% off the measured ones, and 9 of 10 were too high. That misses our mark for the values. In tests, a final mesh 1.6 times as dense moved 9 solution energies by 0.03 eV on average (0.9% of their size, and 0.06 eV at most). Cells of twice the size moved 15 solution energies by 0.05 eV on average (1.4% of their size, and 0.19 eV at most). VASP in our DFT code's place moved 9 solution energies by 0.01 eV on average (0.3% of their size, and 0.03 eV at most).", "doubts": ["Some of these results are doubtful; see the notes after them."], "host": {"name": "NiAl", "structure": "CsCl type", "space_group": "Pm-3m (221)", "r²SCAN lattice constants, Å": [2.864, 2.864, 2.864], "r²SCAN bulk modulus, GPa": 176, "supercell": "108 sites, at least 12.15 Å from their images", "formation energy, eV per atom": {"r²SCAN": -0.67, "PBEsol": -0.67, "RPBE": -0.64, "optB86b-vdW": -0.66}, "r²SCAN mean Bader charges, e": {"Ni": -1.94, "Al": 1.94}, "r²SCAN chemical potentials, in eV from the pure elements'": {"Ni-rich": {"Ni": 0.0, "Al": -1.35}, "Al-rich (where Ni vacancies cost nothing)": {"Ni": -1.06, "Al": -0.29}}}, "sites": {"on the Ni site": {"solution energy, eV": {"against pure Ni": {"r²SCAN": 7.05, "PBEsol": 6.58, "RPBE": 6.69, "optB86b-vdW": 6.39}, "Ni-rich": {"r²SCAN": 7.05, "PBEsol": 6.58, "RPBE": 6.69, "optB86b-vdW": 6.39}, "Al-rich (where Ni vacancies cost nothing)": {"r²SCAN": 6.0, "PBEsol": 5.46, "RPBE": 5.65, "optB86b-vdW": 5.32}}, "agreement": "r²SCAN, PBEsol, RPBE and optB86b-vdW put its value against pure Ni from 6.39 to 7.05 eV, a spread of 9% of r²SCAN's value.", "in r²SCAN": {"guest's nearest atoms' distances, Å": {"Al": [2.69, 2.69, 2.69, 2.69, 2.69, 2.69, 2.69, 2.69], "Ni": [2.92, 2.92, 2.92, 2.92, 2.92, 2.92]}, "guest's Bader charge, e": 0.36, "guest's Bader volume, Å³": 12.8, "guest's moment, μB": 0.0, "relaxation volume, Å³": 19.2, "those distances in the perfect crystal, Å": {"Al": [2.48, 2.48, 2.48, 2.48, 2.48, 2.48, 2.48, 2.48], "Ni": [2.86, 2.86, 2.86, 2.86, 2.86, 2.86]}, "guest's distance from the site, Å": 0.0, "largest move of a host atom, Å": 0.22, "strain energy of the fixed cell, eV": 0.16, "atoms around the guest (x y z from it, Å)": "Al -1.56 -1.55 1.55; Al 1.56 -1.55 1.55; Al -1.56 -1.55 -1.55; Al 1.56 -1.55 -1.55; Al -1.56 1.56 1.55; Al -1.55 1.56 -1.55; Al 1.56 1.56 1.55; Al 1.55 1.56 -1.55; Ni -2.92 0.00 0.00; Ni 0.00 0.01 2.92; Ni 0.00 -2.92 0.00; Ni 0.00 0.00 -2.92; Ni 2.92 0.01 0.00; Ni 0.00 2.92 0.00"}}, "on the Al site": {"solution energy, eV": {"against pure Al": {"r²SCAN": 6.41, "PBEsol": 5.99, "RPBE": 6.05, "optB86b-vdW": 5.69}, "Ni-rich": {"r²SCAN": 5.06, "PBEsol": 4.65, "RPBE": 4.78, "optB86b-vdW": 4.38}, "Al-rich (where Ni vacancies cost nothing)": {"r²SCAN": 6.12, "PBEsol": 5.77, "RPBE": 5.82, "optB86b-vdW": 5.44}}, "agreement": "r²SCAN, PBEsol, RPBE and optB86b-vdW put its value against pure Al from 5.69 to 6.41 eV, a spread of 11% of r²SCAN's value.", "in r²SCAN": {"guest's nearest atoms' distances, Å": {"Ni": [2.66, 2.66, 2.66, 2.66, 2.66, 2.66, 2.66, 2.66], "Al": [2.93, 2.93, 2.94, 2.94, 2.94, 2.94]}, "guest's Bader charge, e": 0.48, "guest's Bader volume, Å³": 12.3, "guest's moment, μB": 0.0, "relaxation volume, Å³": 14.5, "those distances in the perfect crystal, Å": {"Ni": [2.48, 2.48, 2.48, 2.48, 2.48, 2.48, 2.48, 2.48], "Al": [2.86, 2.86, 2.86, 2.86, 2.86, 2.86]}, "guest's distance from the site, Å": 0.0, "largest move of a host atom, Å": 0.18, "strain energy of the fixed cell, eV": 0.09, "atoms around the guest (x y z from it, Å)": "Ni 1.54 -1.54 1.53; Ni 1.54 1.54 -1.53; Ni 1.54 -1.54 -1.53; Ni -1.54 1.54 1.53; Ni -1.54 -1.54 1.53; Ni -1.54 1.54 -1.53; Ni 1.54 1.54 1.53; Ni -1.54 -1.54 -1.53; Al 0.00 0.00 2.93; Al 0.00 0.00 -2.93; Al 2.94 0.00 0.00; Al 0.00 -2.94 0.00; Al 0.00 2.94 0.00; Al -2.94 0.00 0.00"}}}, "compared": {"Ni-rich": {"lowest of these sites": {"r²SCAN": "Al site", "PBEsol": "Al site", "RPBE": "Al site", "optB86b-vdW": "Al site"}, "each route's highest saddle over the guest on its lowest site, or in a pair with a vacancy where that lies lower, eV": {"by Ni vacancies": {"r²SCAN": 5.75, "PBEsol": 5.59, "RPBE": 5.32, "optB86b-vdW": 5.49}, "by Al vacancies": {"r²SCAN": 2.68, "PBEsol": 2.52, "RPBE": 2.27, "optB86b-vdW": 2.32}}, "such a pair's depth under the lowest site, with its vacancy paid for and with no clusters, eV": {"on Al sites": {"r²SCAN": 0.12, "PBEsol": 0.06, "RPBE": 0.16, "optB86b-vdW": 0.12}}, "lowest of these routes": {"r²SCAN": "by Al vacancies", "PBEsol": "by Al vacancies", "RPBE": "by Al vacancies", "optB86b-vdW": "by Al vacancies"}}, "Al-rich (where Ni vacancies cost nothing)": {"lowest of these sites": {"r²SCAN": "Ni site", "PBEsol": "Ni site", "RPBE": "Ni site", "optB86b-vdW": "Ni site"}, "each route's highest saddle over the guest on its lowest site, or in a pair with a vacancy where that lies lower, eV": {"by Ni vacancies": {"r²SCAN": 2.85, "PBEsol": 2.73, "RPBE": 2.46, "optB86b-vdW": 2.56}, "by Al vacancies": {"r²SCAN": 4.0, "PBEsol": 4.13, "RPBE": 3.58, "optB86b-vdW": 3.64}}, "such a pair's depth under the lowest site, with its vacancy paid for and with no clusters, eV": {"on Ni sites": {"r²SCAN": 0.26, "PBEsol": 0.24, "RPBE": 0.26, "optB86b-vdW": 0.25}}, "lowest of these routes": {"r²SCAN": "by Ni vacancies", "PBEsol": "by Ni vacancies", "RPBE": "by Ni vacancies", "optB86b-vdW": "by Ni vacancies"}}}, "notes_on_the_results": {"doubts": ["In r²SCAN the guest and a vacancy on the Ni sites still attract by 0.26 eV when 4.96 Å apart. If that comes from the cell's size, that site's solution, binding and activation energies are off by up to as much.", "The route by Ni vacancies has doubts, which its own record lists."]}, "run_times": ["r²SCAN relaxation of the perfect supercell, in our DFT code (108 atoms): 32 s on 16 vCPUs (AMD EPYC).", "r²SCAN single points at the full cutoff, on the fine mesh with a search for lower electronic states, and on the coarse mesh, in our DFT code (108 atoms): 1,017 s on 16 vCPUs (AMD EPYC).", "single points in PBEsol, RPBE, optB86b-vdW, in our DFT code (108 atoms): 93 s on 8 vCPUs (AMD EPYC).", "relaxations of a reference crystal or molecule in each functional, in our DFT code, 8 runs (1 to 2 atoms): 6 to 23 s each on 8 vCPUs (AMD EPYC, Intel Xeon).", "a search for single sites' forms with the learned potential PET-OMat-S 1.0, which only proposes structures, 2 runs (108 atoms): 41 s each on 4 vCPUs (AMD EPYC).", "r²SCAN relaxations of one site, in our DFT code, 2 runs (108 atoms): 42 to 61 s each on 8 vCPUs (AMD EPYC 9755, Intel Xeon 6975P-C).", "r²SCAN single points at the full cutoff, on the fine mesh with a search for lower electronic states, and on the coarse mesh, in our DFT code, 2 runs (108 atoms): 47 to 53 s each on one H100.", "single points in PBEsol, RPBE, optB86b-vdW, in our DFT code, 2 runs (108 atoms): 10 to 11 s each on one H100."]}